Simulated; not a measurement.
{"material": "amorphous Hf₀.₉Si₀.₁O₁.₄₅N₀.₃₆ on 4H-SiC", "family": "amorphous insulators on GaN and silicon carbide", "design": {"channel": "4H-SiC", "host": "Hf", "guest": "Si", "share": 0.1, "nitrogen": 0.2}, "what": "one periodic stack of amorphous Hf₀.₉Si₀.₁O₁.₄₅N₀.₃₆ and 4H-SiC(0001), with two interfaces", "formula": "Hf30C120H24N14O57Si123", "method": "Quenched from the melt with the learned potential PET-MAD, and partly relaxed in r²SCAN with the channel's inner planes held. The barriers use this stack's line-up, HSE06 edges for the channel, and dielectric-dependent PBE0 edges for the vibrating glass. The channel is two mirrored halves, whose backs are capped with hydrogen and face each other across a gap.", "check_against_measurements": {"summary": "Barriers for holes were compared with 18 photoemission values from three groups, mostly of simple oxides on GaN. A change of insulator within one group's values was 0.63 eV off, against 1.03 eV for predicting no change, but among the metal oxides alone it was hardly better than predicting no change. Barriers for electrons failed the same check (1.6 eV off, no better than no change), and oxynitrides, the interface's own dipole and the other properties are unchecked.", "properties": {"barrier for holes": {"bar": "missed, with an error in a change of 0.63 eV, where 0.5 was allowed and predicting no change gives 1.03", "least_change_taken_as_resolved": "0.65 eV"}}, "failed": {"barrier for electrons": "an error in a change of 1.63 eV, against a bar of 0.50 and 1.60 for predicting no change"}}, "known_limit": "Against 12 measured cases on GaN and SiC, ten of this method's conduction edges were within about 0.8 eV, as often high as low. MgO's was about 3 eV too low, and that of an oxide of Al and Ti 1.5 eV too high. So a change in the barrier for electrons between insulators was no better than predicting none.", "caveats": ["By our own rule, a cell is partly crystallised if its cations' strongest Bragg peak is over half a perfect crystal's. Glassy ones have 0.15 to 0.4 of it, and some lie between.", "The hybrid's gaps of these glasses can miss those of real films by about 2 eV either way. Silica's is 9.9 eV against a measured 8.9 (Afanas'ev and Stesmans, 2000), and MgO's barriers on GaN are 2.3 eV for holes and 0.1 for electrons, against a measured 1.2 and 2.8 (Supardan and colleagues, 2019)."], "against_photoemission": "This very pair wasn't compared. In the check's HfO₂ on 4H-SiC, the insulator's conduction edge over the channel's valence edge is 0.23 eV above one group's measured value, and the barrier for holes is 0.57 eV above one group's measured value. Nitrogen moves the valence edge, and this design may miss by another amount.", "quench_ps": 13.8, "partly_crystallised": false, "strongest_bragg_peak_of_the_cations": 0.492, "barriers_ev": {"electrons": 0.58, "holes": 1.221}, "r2scan_gap_at_one_k_point_ev": 2.784, "largest_force_left_ev_angstrom": 0.091, "structure_from_learned_potential": {"lattice_angstrom": [[9.228, 5.328, 0.0], [-9.228, 5.328, 0.0], [0.0, 0.0, 43.414]], "sites_fractional": [["Si", 0.9959, 0.4983, 0.632], ["Si", 0.1626, 0.8364, 0.6322], ["Si", 0.9947, 0.0013, 0.6337], ["Si", 0.1645, 0.3337, 0.6284], ["Si", 0.3293, 0.6641, 0.631], ["Si", 0.3311, 0.1695, 0.6316], ["Si", 0.4963, 0.5014, 0.6314], ["Si", 0.667, 0.838, 0.6311], ["Si", 0.4961, 0.9985, 0.6313], ["Si", 0.6586, 0.3337, 0.6344], ["Si", 0.8326, 0.6665, 0.6322], ["Si", 0.8323, 0.1704, 0.6311], ["C", 0.1633, 0.6683, 0.6183], ["C", 0.3307, 0.0012, 0.6175], ["C", 0.163, 0.1639, 0.6172], ["C", 0.3319, 0.5016, 0.6157], ["C", 0.4978, 0.8331, 0.617], ["C", 0.4962, 0.3344, 0.6171], ["C", 0.6663, 0.6693, 0.6183], ["C", 0.8319, 0.0028, 0.6169], ["C", 0.6626, 0.1678, 0.6184], ["C", 0.8286, 0.4985, 0.6178], ["C", 0.9968, 0.8349, 0.6177], ["C", 0.9973, 0.3349, 0.6161], ["Si", 0.1657, 0.667, 0.5738], ["Si", 0.3328, 0.0003, 0.5735], ["Si", 0.1659, 0.1654, 0.5734], ["Si", 0.3335, 0.5005, 0.5728], ["Si", 0.4999, 0.8334, 0.5733], ["Si", 0.4995, 0.3334, 0.5736], ["Si", 0.6669, 0.6672, 0.5738], ["Si", 0.8333, 0.0004, 0.5734], ["Si", 0.6659, 0.1672, 0.574], ["Si", 0.8322, 0.4995, 0.5739], ["Si", 0.9994, 0.8336, 0.5738], ["Si", 0.9991, 0.3337, 0.5729], ["C", 0.1667, 0.5, 0.5589], ["C", 0.3333, 0.8333, 0.5589], ["C", 0.1667, 1.0, 0.5589], ["C", 0.3333, 0.3333, 0.5589], ["C", 0.5, 0.6667, 0.5589], ["C", 0.5, 0.1667, 0.5589], ["C", 0.6667, 0.5, 0.5589], ["C", 0.8333, 0.8333, 0.5589], ["C", 0.6667, 1.0, 0.5589], ["C", 0.8333, 0.3333, 0.5589], ["C", 0.0, 0.6667, 0.5589], ["C", 0.0, 0.1667, 0.5589], ["Si", 0.1667, 0.5, 0.5152], ["Si", 0.3333, 0.8333, 0.5152], ["Si", 0.1667, 1.0, 0.5152], ["Si", 0.3333, 0.3333, 0.5152], ["Si", 0.5, 0.6667, 0.5152], ["Si", 0.5, 0.1667, 0.5152], ["Si", 0.6667, 0.5, 0.5152], ["Si", 0.8333, 0.8333, 0.5152], ["Si", 0.6667, 1.0, 0.5152], ["Si", 0.8333, 0.3333, 0.5152], ["Si", 0.0, 0.6667, 0.5152], ["Si", 0.0, 0.1667, 0.5152], ["C", 0.1667, 0.6667, 0.5007], ["C", 0.3333, 0.0, 0.5007], ["C", 0.1667, 0.1667, 0.5007], ["C", 0.3333, 0.5, 0.5007], ["C", 0.5, 0.8333, 0.5007], ["C", 0.5, 0.3333, 0.5007], ["C", 0.6667, 0.6667, 0.5007], ["C", 0.8333, 0.0, 0.5007], ["C", 0.6667, 0.1667, 0.5007], ["C", 0.8333, 0.5, 0.5007], ["C", 0.0, 0.8333, 0.5007], ["C", 0.0, 0.3333, 0.5007], ["Si", 0.1667, 0.6667, 0.4572], ["Si", 0.3333, 0.0, 0.4572], ["Si", 0.1667, 0.1667, 0.4572], ["Si", 0.3333, 0.5, 0.4572], ["Si", 0.5, 0.8333, 0.4572], ["Si", 0.5, 0.3333, 0.4572], ["Si", 0.6667, 0.6667, 0.4572], ["Si", 0.8333, 0.0, 0.4572], ["Si", 0.6667, 0.1667, 0.4572], ["Si", 0.8333, 0.5, 0.4572], ["Si", 0.0, 0.8333, 0.4572], ["Si", 0.0, 0.3333, 0.4572], ["C", 1.0, 0.5, 0.4429], ["C", 0.1667, 0.8333, 0.4429], ["C", 0.0, 0.0, 0.4429], ["C", 0.1667, 0.3333, 0.4429], ["C", 0.3333, 0.6667, 0.4429], ["C", 0.3333, 0.1667, 0.4429], ["C", 0.5, 0.5, 0.4429], ["C", 0.6667, 0.8333, 0.4429], ["C", 0.5, 1.0, 0.4429], ["C", 0.6667, 0.3333, 0.4429], ["C", 0.8333, 0.6667, 0.4429], ["C", 0.8333, 0.1667, 0.4429], ["Si", 1.0, 0.5, 0.3992], ["Si", 0.1667, 0.8333, 0.3992], ["Si", 0.0, 0.0, 0.3992], ["Si", 0.1667, 0.3333, 0.3992], ["Si", 0.3333, 0.6667, 0.3992], ["Si", 0.3333, 0.1667, 0.3992], ["Si", 0.5, 0.5, 0.3992], ["Si", 0.6667, 0.8333, 0.3992], ["Si", 0.5, 1.0, 0.3992], ["Si", 0.6667, 0.3333, 0.3992], ["Si", 0.8333, 0.6667, 0.3992], ["Si", 0.8333, 0.1667, 0.3992], ["C", 0.1667, 0.6667, 0.3847], ["C", 0.3333, 0.0, 0.3847], ["C", 0.1667, 0.1667, 0.3847], ["C", 0.3333, 0.5, 0.3847], ["C", 0.5, 0.8333, 0.3847], ["C", 0.5, 0.3333, 0.3847], ["C", 0.6667, 0.6667, 0.3847], ["C", 0.8333, 0.0, 0.3847], ["C", 0.6667, 0.1667, 0.3847], ["C", 0.8333, 0.5, 0.3847], ["C", 0.0, 0.8333, 0.3847], ["C", 0.0, 0.3333, 0.3847], ["H", 0.1667, 0.6667, 0.3601], ["H", 0.3333, 0.0, 0.3601], ["H", 0.1667, 0.1667, 0.3601], ["H", 0.3333, 0.5, 0.3601], ["H", 0.5, 0.8333, 0.3601], ["H", 0.5, 0.3333, 0.3601], ["H", 0.6667, 0.6667, 0.3601], ["H", 0.8333, 0.0, 0.3601], ["H", 0.6667, 0.1667, 0.3601], ["H", 0.8333, 0.5, 0.3601], ["H", 0.0, 0.8333, 0.3601], ["H", 0.0, 0.3333, 0.3601], ["Si", 0.9992, 0.5011, 0.9997], ["Si", 0.1664, 0.8388, 0.9988], ["Si", 0.9996, 0.0029, 0.9989], ["Si", 0.1743, 0.3389, 0.9976], ["Si", 0.3331, 0.6703, 0.0007], ["Si", 0.3343, 0.1709, 0.0011], ["Si", 0.5048, 0.506, 0.9991], ["Si", 0.6611, 0.8305, 0.0011], ["Si", 0.5013, 0.001, 0.0008], ["Si", 0.6666, 0.3343, 0.0005], ["Si", 0.8354, 0.6732, 0.0003], ["Si", 0.8318, 0.1614, 0.9989], ["C", 0.1657, 0.6698, 0.0136], ["C", 0.3346, 0.0034, 0.0142], ["C", 0.1662, 0.1687, 0.0135], ["C", 0.3365, 0.5042, 0.0139], ["C", 0.4993, 0.835, 0.0159], ["C", 0.5008, 0.337, 0.0144], ["C", 0.6679, 0.669, 0.0147], ["C", 0.8318, 0.9972, 0.0142], ["C", 0.669, 0.1682, 0.0141], ["C", 0.8329, 0.5031, 0.0144], ["C", 0.0013, 0.8385, 0.0141], ["C", 0.0015, 0.3323, 0.0122], ["Si", 0.1664, 0.6674, 0.0576], ["Si", 0.3333, 0.0003, 0.0579], ["Si", 0.1662, 0.1669, 0.0576], ["Si", 0.3338, 0.5006, 0.0576], ["Si", 0.4999, 0.8336, 0.0587], ["Si", 0.5001, 0.3342, 0.058], ["Si", 0.6667, 0.6669, 0.0582], ["Si", 0.8331, 0.9993, 0.0579], ["Si", 0.6675, 0.167, 0.0579], ["Si", 0.8332, 0.5006, 0.0579], ["Si", 0.0003, 0.8344, 0.0578], ["Si", 0.0004, 0.333, 0.057], ["C", 0.1667, 0.5, 0.0724], ["C", 0.3333, 0.8333, 0.0724], ["C", 0.1667, 1.0, 0.0724], ["C", 0.3333, 0.3333, 0.0724], ["C", 0.5, 0.6667, 0.0724], ["C", 0.5, 0.1667, 0.0724], ["C", 0.6667, 0.5, 0.0724], ["C", 0.8333, 0.8333, 0.0724], ["C", 0.6667, 1.0, 0.0724], ["C", 0.8333, 0.3333, 0.0724], ["C", 0.0, 0.6667, 0.0724], ["C", 0.0, 0.1667, 0.0724], ["Si", 0.1667, 0.5, 0.116], ["Si", 0.3333, 0.8333, 0.116], ["Si", 0.1667, 1.0, 0.116], ["Si", 0.3333, 0.3333, 0.116], ["Si", 0.5, 0.6667, 0.116], ["Si", 0.5, 0.1667, 0.116], ["Si", 0.6667, 0.5, 0.116], ["Si", 0.8333, 0.8333, 0.116], ["Si", 0.6667, 1.0, 0.116], ["Si", 0.8333, 0.3333, 0.116], ["Si", 0.0, 0.6667, 0.116], ["Si", 0.0, 0.1667, 0.116], ["C", 0.1667, 0.6667, 0.1305], ["C", 0.3333, 0.0, 0.1305], ["C", 0.1667, 0.1667, 0.1305], ["C", 0.3333, 0.5, 0.1305], ["C", 0.5, 0.8333, 0.1305], ["C", 0.5, 0.3333, 0.1305], ["C", 0.6667, 0.6667, 0.1305], ["C", 0.8333, 0.0, 0.1305], ["C", 0.6667, 0.1667, 0.1305], ["C", 0.8333, 0.5, 0.1305], ["C", 0.0, 0.8333, 0.1305], ["C", 0.0, 0.3333, 0.1305], ["Si", 0.1667, 0.6667, 0.174], ["Si", 0.3333, 0.0, 0.174], ["Si", 0.1667, 0.1667, 0.174], ["Si", 0.3333, 0.5, 0.174], ["Si", 0.5, 0.8333, 0.174], ["Si", 0.5, 0.3333, 0.174], ["Si", 0.6667, 0.6667, 0.174], ["Si", 0.8333, 0.0, 0.174], ["Si", 0.6667, 0.1667, 0.174], ["Si", 0.8333, 0.5, 0.174], ["Si", 0.0, 0.8333, 0.174], ["Si", 0.0, 0.3333, 0.174], ["C", 1.0, 0.5, 0.1884], ["C", 0.1667, 0.8333, 0.1884], ["C", 0.0, 0.0, 0.1884], ["C", 0.1667, 0.3333, 0.1884], ["C", 0.3333, 0.6667, 0.1884], ["C", 0.3333, 0.1667, 0.1884], ["C", 0.5, 0.5, 0.1884], ["C", 0.6667, 0.8333, 0.1884], ["C", 0.5, 1.0, 0.1884], ["C", 0.6667, 0.3333, 0.1884], ["C", 0.8333, 0.6667, 0.1884], ["C", 0.8333, 0.1667, 0.1884], ["Si", 1.0, 0.5, 0.232], ["Si", 0.1667, 0.8333, 0.232], ["Si", 0.0, 0.0, 0.232], ["Si", 0.1667, 0.3333, 0.232], ["Si", 0.3333, 0.6667, 0.232], ["Si", 0.3333, 0.1667, 0.232], ["Si", 0.5, 0.5, 0.232], ["Si", 0.6667, 0.8333, 0.232], ["Si", 0.5, 1.0, 0.232], ["Si", 0.6667, 0.3333, 0.232], ["Si", 0.8333, 0.6667, 0.232], ["Si", 0.8333, 0.1667, 0.232], ["C", 0.1667, 0.6667, 0.2465], ["C", 0.3333, 0.0, 0.2465], ["C", 0.1667, 0.1667, 0.2465], ["C", 0.3333, 0.5, 0.2465], ["C", 0.5, 0.8333, 0.2465], ["C", 0.5, 0.3333, 0.2465], ["C", 0.6667, 0.6667, 0.2465], ["C", 0.8333, 0.0, 0.2465], ["C", 0.6667, 0.1667, 0.2465], ["C", 0.8333, 0.5, 0.2465], ["C", 0.0, 0.8333, 0.2465], ["C", 0.0, 0.3333, 0.2465], ["H", 0.1667, 0.6667, 0.2712], ["H", 0.3333, 0.0, 0.2712], ["H", 0.1667, 0.1667, 0.2712], ["H", 0.3333, 0.5, 0.2712], ["H", 0.5, 0.8333, 0.2712], ["H", 0.5, 0.3333, 0.2712], ["H", 0.6667, 0.6667, 0.2712], ["H", 0.8333, 0.0, 0.2712], ["H", 0.6667, 0.1667, 0.2712], ["H", 0.8333, 0.5, 0.2712], ["H", 0.0, 0.8333, 0.2712], ["H", 0.0, 0.3333, 0.2712], ["N", 0.8801, 0.1715, 0.7936], ["N", 0.5087, 0.8199, 0.9101], ["Hf", 0.8677, 0.9459, 0.8594], ["Hf", 0.827, 0.0324, 0.6994], ["O", 0.5106, 0.6955, 0.7325], ["Hf", 0.9614, 0.3599, 0.7674], ["O", 0.2063, 0.3481, 0.9607], ["O", 0.8085, 0.3765, 0.9046], ["N", 0.7585, 0.3429, 0.7848], ["O", 0.9697, 0.1902, 0.9141], ["O", 0.3874, 0.6706, 0.8387], ["O", 0.973, 0.6573, 0.7243], ["O", 0.692, 0.847, 0.7818], ["O", 0.8377, 0.1718, 0.6689], ["Hf", 0.6333, 0.1873, 0.7484], ["O", 0.9859, 0.5017, 0.9627], ["O", 0.666, 0.8544, 0.6702], ["N", 0.646, 0.3417, 0.6738], ["O", 0.1361, 0.5069, 0.7344], ["O", 0.3192, 0.3634, 0.8386], ["Hf", 0.237, 0.7174, 0.8162], ["Hf", 0.6352, 0.696, 0.9172], ["O", 0.1608, 0.8585, 0.9618], ["Hf", 0.8986, 0.0109, 0.7732], ["Hf", 0.8281, 0.5081, 0.9395], ["O", 0.2674, 0.108, 0.8181], ["N", 0.8225, 0.3741, 0.8467], ["O", 0.0186, 0.9156, 0.8795], ["Hf", 0.9905, 0.4978, 0.8771], ["O", 0.0519, 0.6417, 0.842], ["Hf", 0.4426, 0.1124, 0.9348], ["O", 0.3425, 0.1821, 0.9624], ["O", 0.1651, 0.9344, 0.73], ["O", 0.7256, 0.5737, 0.9055], ["O", 0.8476, 0.6674, 0.671], ["Hf", 0.3395, 0.0122, 0.6983], ["Hf", 0.3364, 0.5191, 0.7615], ["O", 0.3351, 0.6626, 0.6689], ["O", 0.6301, 0.8152, 0.9625], ["O", 0.4502, 0.5334, 0.9021], ["Hf", 0.6818, 0.6585, 0.7579], ["O", 0.5346, 0.181, 0.8549], ["Hf", 0.1441, 0.2173, 0.8158], ["Hf", 0.1358, 0.3496, 0.7076], ["O", 0.1614, 0.8565, 0.6709], ["N", 0.5424, 0.0517, 0.7866], ["Hf", 0.4867, 0.8027, 0.6964], ["O", 0.0219, 0.174, 0.8562], ["Hf", 0.2769, 0.0561, 0.7709], ["Si", 0.0937, 0.2642, 0.8882], ["O", 0.0173, 0.655, 0.9091], ["O", 0.5013, 0.2926, 0.9098], ["Hf", 0.6583, 0.3828, 0.8752], ["Hf", 0.5332, 0.8738, 0.7656], ["Hf", 0.5192, 0.8473, 0.8654], ["O", 0.8284, 0.6729, 0.786], ["Hf", 0.9818, 0.8368, 0.7], ["N", 0.3282, 0.7033, 0.7763], ["Hf", 0.4823, 0.3659, 0.7012], ["N", 0.4386, 0.1666, 0.7337], ["O", 0.835, 0.681, 0.9623], ["N", 0.5073, 0.5461, 0.7871], ["O", 0.3391, 0.1705, 0.6707], ["O", 0.1664, 0.3338, 0.6652], ["O", 0.1623, 0.3837, 0.7887], ["N", 0.502, 0.9887, 0.9611], ["O", 0.4773, 0.9785, 0.6699], ["O", 0.1251, 0.1118, 0.7725], ["Hf", 0.3271, 0.053, 0.8583], ["O", 0.5188, 0.5165, 0.9611], ["O", 0.706, 0.0201, 0.8511], ["O", 0.9448, 0.9717, 0.8171], ["O", 0.8345, 0.3338, 0.7281], ["O", 0.1973, 0.8524, 0.7857], ["O", 0.3486, 0.6915, 0.963], ["O", 0.6647, 0.3325, 0.9626], ["O", 0.6621, 0.5051, 0.7259], ["O", 0.9876, 0.4895, 0.6698], ["O", 0.3422, 0.8371, 0.7219], ["O", 0.6625, 0.5077, 0.8399], ["Hf", 0.4945, 0.5489, 0.8332], ["Hf", 0.714, 0.1803, 0.8192], ["N", 0.2939, 0.9852, 0.9039], ["O", 0.9727, 0.1785, 0.7314], ["O", 0.8497, 0.868, 0.7313], ["O", 0.1265, 0.4277, 0.8831], ["Hf", 0.1578, 0.7143, 0.7477], ["Hf", 0.83, 0.4758, 0.6974], ["Hf", 0.0891, 0.861, 0.9184], ["O", 0.8099, 0.9188, 0.914], ["O", 0.2225, 0.2371, 0.8984], ["O", 0.8213, 0.1243, 0.9616], ["N", 0.3161, 0.3791, 0.7258], ["Hf", 0.8493, 0.5269, 0.8109], ["O", 0.9911, 0.01, 0.9598], ["O", 0.491, 0.5006, 0.6688], ["O", 0.0387, 0.5666, 0.7858], ["Hf", 0.3626, 0.3681, 0.9305], ["Si", 0.4883, 0.8333, 0.9475], ["Si", 0.8918, 0.0569, 0.9377], ["N", 0.9758, 0.992, 0.6735], ["N", 0.6431, 0.0026, 0.7271], ["O", 0.6569, 0.7551, 0.8647], ["O", 0.3528, 0.8893, 0.846]]}, "structure_after_r2scan": {"lattice_angstrom": [[9.228, 5.328, 0.0], [-9.228, 5.328, 0.0], [0.0, 0.0, 43.414]], "sites_fractional": [["Si", 0.9975, 0.4963, 0.6316], ["Si", 0.1643, 0.8346, 0.6316], ["Si", 0.996, 0.9985, 0.6335], ["Si", 0.1661, 0.332, 0.6284], ["Si", 0.3304, 0.6619, 0.6306], ["Si", 0.3331, 0.1674, 0.6315], ["Si", 0.4972, 0.4989, 0.6313], ["Si", 0.6673, 0.8351, 0.6307], ["Si", 0.4974, 0.9954, 0.6311], ["Si", 0.661, 0.3318, 0.6341], ["Si", 0.8343, 0.6639, 0.632], ["Si", 0.834, 0.168, 0.6309], ["C", 0.1646, 0.6666, 0.618], ["C", 0.3325, 0.9995, 0.6173], ["C", 0.1647, 0.1625, 0.6172], ["C", 0.3329, 0.4994, 0.6156], ["C", 0.4986, 0.8307, 0.6166], ["C", 0.4977, 0.3327, 0.6169], ["C", 0.6675, 0.667, 0.6182], ["C", 0.8326, 0.0005, 0.6168], ["C", 0.6641, 0.1654, 0.6183], ["C", 0.8305, 0.4969, 0.6174], ["C", 0.998, 0.8327, 0.6174], ["C", 0.9989, 0.3329, 0.6159], ["Si", 0.1659, 0.6666, 0.5737], ["Si", 0.3332, 0.0001, 0.5735], ["Si", 0.1661, 0.165, 0.5735], ["Si", 0.3336, 0.5, 0.5728], ["Si", 0.4999, 0.833, 0.5732], ["Si", 0.4996, 0.3331, 0.5736], ["Si", 0.6671, 0.6667, 0.5738], ["Si", 0.8335, 0.0, 0.5734], ["Si", 0.6661, 0.1667, 0.574], ["Si", 0.8324, 0.4991, 0.5738], ["Si", 0.9995, 0.8333, 0.5737], ["Si", 0.9993, 0.3333, 0.5729], ["C", 0.1667, 0.5, 0.5589], ["C", 0.3333, 0.8333, 0.5589], ["C", 0.1667, 1.0, 0.5589], ["C", 0.3333, 0.3333, 0.5589], ["C", 0.5, 0.6667, 0.5589], ["C", 0.5, 0.1667, 0.5589], ["C", 0.6667, 0.5, 0.5589], ["C", 0.8333, 0.8333, 0.5589], ["C", 0.6667, 1.0, 0.5589], ["C", 0.8333, 0.3333, 0.5589], ["C", 0.0, 0.6667, 0.5589], ["C", 0.0, 0.1667, 0.5589], ["Si", 0.1667, 0.5, 0.5152], ["Si", 0.3333, 0.8333, 0.5152], ["Si", 0.1667, 1.0, 0.5152], ["Si", 0.3333, 0.3333, 0.5152], ["Si", 0.5, 0.6667, 0.5152], ["Si", 0.5, 0.1667, 0.5152], ["Si", 0.6667, 0.5, 0.5152], ["Si", 0.8333, 0.8333, 0.5152], ["Si", 0.6667, 1.0, 0.5152], ["Si", 0.8333, 0.3333, 0.5152], ["Si", 0.0, 0.6667, 0.5152], ["Si", 0.0, 0.1667, 0.5152], ["C", 0.1667, 0.6667, 0.5007], ["C", 0.3333, 0.0, 0.5007], ["C", 0.1667, 0.1667, 0.5007], ["C", 0.3333, 0.5, 0.5007], ["C", 0.5, 0.8333, 0.5007], ["C", 0.5, 0.3333, 0.5007], ["C", 0.6667, 0.6667, 0.5007], ["C", 0.8333, 0.0, 0.5007], ["C", 0.6667, 0.1667, 0.5007], ["C", 0.8333, 0.5, 0.5007], ["C", 0.0, 0.8333, 0.5007], ["C", 0.0, 0.3333, 0.5007], ["Si", 0.1667, 0.6667, 0.4572], ["Si", 0.3333, 0.0, 0.4572], ["Si", 0.1667, 0.1667, 0.4572], ["Si", 0.3333, 0.5, 0.4572], ["Si", 0.5, 0.8333, 0.4572], ["Si", 0.5, 0.3333, 0.4572], ["Si", 0.6667, 0.6667, 0.4572], ["Si", 0.8333, 0.0, 0.4572], ["Si", 0.6667, 0.1667, 0.4572], ["Si", 0.8333, 0.5, 0.4572], ["Si", 0.0, 0.8333, 0.4572], ["Si", 0.0, 0.3333, 0.4572], ["C", 1.0, 0.5, 0.4429], ["C", 0.1667, 0.8333, 0.4429], ["C", 0.0, 0.0, 0.4429], ["C", 0.1667, 0.3333, 0.4429], ["C", 0.3333, 0.6667, 0.4429], ["C", 0.3333, 0.1667, 0.4429], ["C", 0.5, 0.5, 0.4429], ["C", 0.6667, 0.8333, 0.4429], ["C", 0.5, 1.0, 0.4429], ["C", 0.6667, 0.3333, 0.4429], ["C", 0.8333, 0.6667, 0.4429], ["C", 0.8333, 0.1667, 0.4429], ["Si", 1.0, 0.5, 0.3992], ["Si", 0.1667, 0.8333, 0.3992], ["Si", 0.0, 0.0, 0.3992], ["Si", 0.1667, 0.3333, 0.3992], ["Si", 0.3333, 0.6667, 0.3992], ["Si", 0.3333, 0.1667, 0.3992], ["Si", 0.5, 0.5, 0.3992], ["Si", 0.6667, 0.8333, 0.3992], ["Si", 0.5, 1.0, 0.3992], ["Si", 0.6667, 0.3333, 0.3992], ["Si", 0.8333, 0.6667, 0.3992], ["Si", 0.8333, 0.1667, 0.3992], ["C", 0.1667, 0.6667, 0.3847], ["C", 0.3333, 0.0, 0.3847], ["C", 0.1667, 0.1667, 0.3847], ["C", 0.3333, 0.5, 0.3847], ["C", 0.5, 0.8333, 0.3847], ["C", 0.5, 0.3333, 0.3847], ["C", 0.6667, 0.6667, 0.3847], ["C", 0.8333, 0.0, 0.3847], ["C", 0.6667, 0.1667, 0.3847], ["C", 0.8333, 0.5, 0.3847], ["C", 0.0, 0.8333, 0.3847], ["C", 0.0, 0.3333, 0.3847], ["H", 0.1667, 0.6667, 0.3601], ["H", 0.3333, 0.0, 0.3601], ["H", 0.1667, 0.1667, 0.3601], ["H", 0.3333, 0.5, 0.3601], ["H", 0.5, 0.8333, 0.3601], ["H", 0.5, 0.3333, 0.3601], ["H", 0.6667, 0.6667, 0.3601], ["H", 0.8333, 0.0, 0.3601], ["H", 0.6667, 0.1667, 0.3601], ["H", 0.8333, 0.5, 0.3601], ["H", 0.0, 0.8333, 0.3601], ["H", 0.0, 0.3333, 0.3601], ["Si", 0.001, 0.4997, 0.9996], ["Si", 0.1687, 0.8407, 0.9973], ["Si", 0.0017, 0.0029, 1.0], ["Si", 0.1739, 0.3365, 0.9975], ["Si", 0.3336, 0.6682, 0.0002], ["Si", 0.3341, 0.1706, 0.0017], ["Si", 0.5039, 0.5034, 0.9998], ["Si", 0.6618, 0.8295, 0.0024], ["Si", 0.5014, 0.9986, 0.9996], ["Si", 0.6665, 0.3326, 0.001], ["Si", 0.8352, 0.6704, 0.9999], ["Si", 0.8322, 0.1583, 0.9985], ["C", 0.1672, 0.6704, 0.0129], ["C", 0.3356, 0.0027, 0.0138], ["C", 0.1668, 0.1683, 0.0144], ["C", 0.3359, 0.5025, 0.0139], ["C", 0.4989, 0.8338, 0.0159], ["C", 0.501, 0.3359, 0.0149], ["C", 0.6685, 0.6671, 0.0148], ["C", 0.8326, 0.9959, 0.0148], ["C", 0.669, 0.1654, 0.0135], ["C", 0.8343, 0.5019, 0.0145], ["C", 0.0023, 0.8363, 0.0134], ["C", 0.0013, 0.3303, 0.012], ["Si", 0.1667, 0.6678, 0.0572], ["Si", 0.3336, 0.9999, 0.0577], ["Si", 0.1664, 0.1671, 0.0579], ["Si", 0.3336, 0.5002, 0.0576], ["Si", 0.4995, 0.8336, 0.0586], ["Si", 0.5001, 0.3341, 0.0582], ["Si", 0.6669, 0.6663, 0.0583], ["Si", 0.8333, 0.9992, 0.0581], ["Si", 0.6673, 0.1661, 0.0576], ["Si", 0.8335, 0.5006, 0.0579], ["Si", 0.0006, 0.8337, 0.0575], ["Si", 0.0003, 0.3323, 0.0569], ["C", 0.1667, 0.5, 0.0724], ["C", 0.3333, 0.8333, 0.0724], ["C", 0.1667, 1.0, 0.0724], ["C", 0.3333, 0.3333, 0.0724], ["C", 0.5, 0.6667, 0.0724], ["C", 0.5, 0.1667, 0.0724], ["C", 0.6667, 0.5, 0.0724], ["C", 0.8333, 0.8333, 0.0724], ["C", 0.6667, 1.0, 0.0724], ["C", 0.8333, 0.3333, 0.0724], ["C", 0.0, 0.6667, 0.0724], ["C", 0.0, 0.1667, 0.0724], ["Si", 0.1667, 0.5, 0.116], ["Si", 0.3333, 0.8333, 0.116], ["Si", 0.1667, 1.0, 0.116], ["Si", 0.3333, 0.3333, 0.116], ["Si", 0.5, 0.6667, 0.116], ["Si", 0.5, 0.1667, 0.116], ["Si", 0.6667, 0.5, 0.116], ["Si", 0.8333, 0.8333, 0.116], ["Si", 0.6667, 1.0, 0.116], ["Si", 0.8333, 0.3333, 0.116], ["Si", 0.0, 0.6667, 0.116], ["Si", 0.0, 0.1667, 0.116], ["C", 0.1667, 0.6667, 0.1305], ["C", 0.3333, 0.0, 0.1305], ["C", 0.1667, 0.1667, 0.1305], ["C", 0.3333, 0.5, 0.1305], ["C", 0.5, 0.8333, 0.1305], ["C", 0.5, 0.3333, 0.1305], ["C", 0.6667, 0.6667, 0.1305], ["C", 0.8333, 0.0, 0.1305], ["C", 0.6667, 0.1667, 0.1305], ["C", 0.8333, 0.5, 0.1305], ["C", 0.0, 0.8333, 0.1305], ["C", 0.0, 0.3333, 0.1305], ["Si", 0.1667, 0.6667, 0.174], ["Si", 0.3333, 0.0, 0.174], ["Si", 0.1667, 0.1667, 0.174], ["Si", 0.3333, 0.5, 0.174], ["Si", 0.5, 0.8333, 0.174], ["Si", 0.5, 0.3333, 0.174], ["Si", 0.6667, 0.6667, 0.174], ["Si", 0.8333, 0.0, 0.174], ["Si", 0.6667, 0.1667, 0.174], ["Si", 0.8333, 0.5, 0.174], ["Si", 0.0, 0.8333, 0.174], ["Si", 0.0, 0.3333, 0.174], ["C", 1.0, 0.5, 0.1884], ["C", 0.1667, 0.8333, 0.1884], ["C", 0.0, 0.0, 0.1884], ["C", 0.1667, 0.3333, 0.1884], ["C", 0.3333, 0.6667, 0.1884], ["C", 0.3333, 0.1667, 0.1884], ["C", 0.5, 0.5, 0.1884], ["C", 0.6667, 0.8333, 0.1884], ["C", 0.5, 1.0, 0.1884], ["C", 0.6667, 0.3333, 0.1884], ["C", 0.8333, 0.6667, 0.1884], ["C", 0.8333, 0.1667, 0.1884], ["Si", 1.0, 0.5, 0.232], ["Si", 0.1667, 0.8333, 0.232], ["Si", 0.0, 0.0, 0.232], ["Si", 0.1667, 0.3333, 0.232], ["Si", 0.3333, 0.6667, 0.232], ["Si", 0.3333, 0.1667, 0.232], ["Si", 0.5, 0.5, 0.232], ["Si", 0.6667, 0.8333, 0.232], ["Si", 0.5, 1.0, 0.232], ["Si", 0.6667, 0.3333, 0.232], ["Si", 0.8333, 0.6667, 0.232], ["Si", 0.8333, 0.1667, 0.232], ["C", 0.1667, 0.6667, 0.2465], ["C", 0.3333, 0.0, 0.2465], ["C", 0.1667, 0.1667, 0.2465], ["C", 0.3333, 0.5, 0.2465], ["C", 0.5, 0.8333, 0.2465], ["C", 0.5, 0.3333, 0.2465], ["C", 0.6667, 0.6667, 0.2465], ["C", 0.8333, 0.0, 0.2465], ["C", 0.6667, 0.1667, 0.2465], ["C", 0.8333, 0.5, 0.2465], ["C", 0.0, 0.8333, 0.2465], ["C", 0.0, 0.3333, 0.2465], ["H", 0.1667, 0.6667, 0.2712], ["H", 0.3333, 0.0, 0.2712], ["H", 0.1667, 0.1667, 0.2712], ["H", 0.3333, 0.5, 0.2712], ["H", 0.5, 0.8333, 0.2712], ["H", 0.5, 0.3333, 0.2712], ["H", 0.6667, 0.6667, 0.2712], ["H", 0.8333, 0.0, 0.2712], ["H", 0.6667, 0.1667, 0.2712], ["H", 0.8333, 0.5, 0.2712], ["H", 0.0, 0.8333, 0.2712], ["H", 0.0, 0.3333, 0.2712], ["N", 0.884, 0.1593, 0.7937], ["N", 0.5213, 0.8009, 0.9103], ["Hf", 0.8555, 0.9218, 0.8512], ["Hf", 0.8273, 0.0242, 0.6982], ["O", 0.5132, 0.6856, 0.7325], ["Hf", 0.963, 0.3483, 0.7678], ["O", 0.2042, 0.3429, 0.9606], ["O", 0.8062, 0.3588, 0.9059], ["N", 0.7638, 0.3306, 0.7854], ["O", 0.9392, 0.1448, 0.9105], ["O", 0.3767, 0.6414, 0.8387], ["O", 0.9767, 0.6506, 0.7238], ["O", 0.7009, 0.8398, 0.7807], ["O", 0.8413, 0.1678, 0.6688], ["Hf", 0.6353, 0.1772, 0.7482], ["O", 0.9929, 0.5002, 0.9626], ["O", 0.6659, 0.85, 0.6696], ["N", 0.6509, 0.3392, 0.6733], ["O", 0.1382, 0.4958, 0.7344], ["O", 0.3218, 0.3414, 0.839], ["Hf", 0.2366, 0.696, 0.8161], ["Hf", 0.6299, 0.6647, 0.9251], ["O", 0.1753, 0.8745, 0.9596], ["Hf", 0.9072, 0.0064, 0.7705], ["Hf", 0.8272, 0.4921, 0.9401], ["O", 0.2697, 0.0898, 0.8176], ["N", 0.8192, 0.3558, 0.848], ["O", 0.9774, 0.8672, 0.8744], ["Hf", 0.9863, 0.4809, 0.878], ["O", 0.0504, 0.6203, 0.8422], ["Hf", 0.3772, 0.0528, 0.936], ["O", 0.338, 0.1807, 0.9635], ["O", 0.1697, 0.9273, 0.7295], ["O", 0.7135, 0.5458, 0.9074], ["O", 0.8513, 0.6623, 0.6705], ["Hf", 0.3429, 0.0053, 0.6977], ["Hf", 0.3392, 0.5066, 0.7614], ["O", 0.3367, 0.6584, 0.6682], ["O", 0.6303, 0.8112, 0.9642], ["O", 0.4544, 0.5131, 0.9029], ["Hf", 0.687, 0.6481, 0.7582], ["O", 0.5381, 0.1589, 0.8542], ["Hf", 0.1493, 0.2032, 0.8152], ["Hf", 0.1357, 0.3397, 0.7075], ["O", 0.164, 0.8538, 0.6702], ["N", 0.5413, 0.0412, 0.7856], ["Hf", 0.4868, 0.7914, 0.6965], ["O", 0.0206, 0.1485, 0.8546], ["Hf", 0.2824, 0.0438, 0.7703], ["Si", 0.0751, 0.2329, 0.8877], ["O", 0.0048, 0.6406, 0.9087], ["O", 0.4751, 0.2431, 0.9099], ["Hf", 0.6494, 0.3537, 0.8773], ["Hf", 0.5377, 0.863, 0.7657], ["Hf", 0.5178, 0.8195, 0.8647], ["O", 0.8261, 0.6542, 0.787], ["Hf", 0.9865, 0.8302, 0.6994], ["N", 0.3317, 0.692, 0.7758], ["Hf", 0.4859, 0.3604, 0.7006], ["N", 0.4433, 0.1585, 0.733], ["O", 0.8315, 0.6727, 0.9615], ["N", 0.5103, 0.5309, 0.7865], ["O", 0.3436, 0.1657, 0.6704], ["O", 0.169, 0.3307, 0.6651], ["O", 0.1667, 0.3739, 0.7891], ["N", 0.4945, 0.9778, 0.9595], ["O", 0.4791, 0.9719, 0.6695], ["O", 0.1371, 0.1092, 0.7711], ["Hf", 0.3299, 0.0322, 0.8567], ["O", 0.5164, 0.5111, 0.9615], ["O", 0.6999, 0.9985, 0.8495], ["O", 0.9569, 0.9573, 0.8125], ["O", 0.8369, 0.3247, 0.7281], ["O", 0.2008, 0.8395, 0.7851], ["O", 0.3504, 0.6847, 0.9625], ["O", 0.6648, 0.3345, 0.9637], ["O", 0.666, 0.497, 0.7255], ["O", 0.9891, 0.4856, 0.6693], ["O", 0.3421, 0.8259, 0.7212], ["O", 0.6568, 0.4793, 0.8414], ["Hf", 0.4968, 0.5294, 0.8327], ["Hf", 0.7137, 0.1667, 0.8195], ["N", 0.2485, 0.9516, 0.8999], ["O", 0.9736, 0.1677, 0.7314], ["O", 0.8525, 0.8587, 0.7301], ["O", 0.1105, 0.3973, 0.8833], ["Hf", 0.1606, 0.7035, 0.7477], ["Hf", 0.8337, 0.4684, 0.6976], ["Hf", 0.0415, 0.8373, 0.9151], ["O", 0.8208, 0.8765, 0.9205], ["O", 0.2046, 0.2145, 0.9009], ["O", 0.8208, 0.1133, 0.9614], ["N", 0.3172, 0.3692, 0.725], ["Hf", 0.8502, 0.5113, 0.8126], ["O", 0.0003, 0.014, 0.9615], ["O", 0.4927, 0.4963, 0.6686], ["O", 0.0409, 0.5544, 0.786], ["Hf", 0.3547, 0.3456, 0.9305], ["Si", 0.4913, 0.8252, 0.9468], ["Si", 0.8846, 0.0326, 0.939], ["N", 0.9774, 0.986, 0.6732], ["N", 0.644, 0.9926, 0.7268], ["O", 0.6506, 0.7352, 0.8556], ["O", 0.3588, 0.8695, 0.8453]]}, "definitions": "The barrier for holes is the channel's valence edge less the insulator's, and that for electrons is the insulator's conduction edge less the channel's. By our own rule, the glass's valence edge passes over one filled level for every 20 anions, which in oxides usually puts it 0.2 to 0.7 eV under the highest, and with nitrogen can put it further. Its conduction edge passes over up to as many empty levels that are spread over fewer than ten atoms.", "run_times": ["r²SCAN and HSE06 on the channel's crystal (8 atoms): 8 s on 16 vCPUs (Intel Xeon).", "melt, quench and vibrations of the glass with PET-MAD, 6 runs (107 atoms): 871 to 2,624 s each on 4 vCPUs (AMD EPYC, Intel Xeon).", "r²SCAN relaxation of the glass in the DFT code, 6 runs (107 atoms): 244 to 1,054 s each on 16 vCPUs (AMD EPYC, Intel Xeon).", "levels of the glass in the DFT code, once with HSE06 and twice with dielectric-dependent PBE0, 6 runs (107 atoms): 476 to 722 s each on 16 vCPUs (AMD EPYC, Intel Xeon).", "melt and quench of the insulator on the channel with PET-MAD, 10 runs (272 atoms): 1,197 to 1,606 s each on 16 vCPUs (AMD EPYC).", "r²SCAN relaxation of the stack in the DFT code, 10 runs (368 atoms): 251 to 639 s each on 16 vCPUs (Intel Xeon)."]}